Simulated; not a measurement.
{"material": "amorphous In₉₅Ge₅ oxide", "nominal_atomic_percent": {"Ge": 1.98, "In": 37.62, "O": 60.4}, "how_its_cells_were_made": "The learned potential PET-MAD-S 1.6 cooled 6 melts of about 101 atoms (starting temperature 3100 to 3400 K) at 68 to 230 K/ps, with its pressure corrected to DFT's, to 45% of their starting temperature, and then to 300 K in a few ps. VASP, in r²SCAN+rVV10 without spin, then relaxed each glass's atoms and volume at 0 K. Springs kept the hot anions from pairing. So fast a quench leaves more disorder than a real glass has, and the composition may really crystallise or unmix.", "remarks": ["Some of these results are doubtful; see the notes after them."], "cell": "Number 2 of 5. One cell's values scatter about the glass's.", "atoms_in_the_cell": {"Ge": 2, "In": 38, "O": 61}, "structure": {"method": "A learned potential's quench, last relaxed in r²SCAN+rVV10 by our DFT code.", "cubic_cell_side_angstrom": 11.038, "positions_angstrom": {"Ge": [[9.93, 3.01, 1.2], [9.8, 9.72, 8.52]], "In": [[8.83, 3.57, 4.38], [1.63, 5.05, 0.63], [6.76, 6.0, 5.11], [6.51, 2.0, 6.04], [6.53, 7.96, 7.75], [7.0, 5.31, 9.34], [9.72, 7.2, 6.29], [6.45, 9.38, 5.09], [7.45, 0.3, 2.83], [4.53, 4.18, 0.08], [2.17, 8.31, 2.12], [4.39, 4.83, 7.32], [1.41, 6.93, 8.12], [10.25, 4.97, 9.32], [10.52, 11.01, 0.49], [2.65, 2.12, 1.33], [3.88, 11.01, 3.98], [9.85, 9.24, 3.12], [9.06, 2.13, 8.83], [4.3, 7.37, 10.18], [4.53, 10.59, 0.07], [2.73, 4.6, 3.85], [6.75, 1.97, 0.18], [0.8, 1.88, 3.8], [1.08, 9.64, 5.42], [3.62, 7.48, 5.15], [7.6, 8.96, 0.04], [9.43, 0.51, 5.59], [0.73, 4.07, 6.45], [3.4, 9.75, 7.71], [7.86, 5.77, 1.45], [5.68, 3.34, 3.35], [10.5, 7.47, 0.34], [5.05, 6.96, 2.31], [10.64, 6.14, 3.46], [6.57, 0.09, 8.4], [3.41, 1.76, 6.48], [1.49, 1.97, 9.41]], "O": [[6.6, 10.76, 0.21], [8.99, 5.67, 4.82], [2.88, 10.85, 5.88], [9.26, 4.23, 2.34], [3.87, 8.79, 0.88], [10.92, 3.92, 0.08], [10.45, 8.09, 8.13], [8.94, 2.13, 0.03], [1.35, 0.9, 0.11], [7.75, 7.84, 6.07], [2.8, 8.21, 9.09], [9.33, 7.25, 2.2], [4.23, 5.37, 5.27], [0.05, 3.03, 8.36], [9.62, 9.09, 10.41], [0.73, 6.29, 10.08], [5.68, 10.31, 3.31], [0.97, 5.34, 4.73], [10.16, 0.27, 9.36], [8.82, 10.3, 1.62], [8.24, 1.28, 7.12], [2.77, 0.84, 8.29], [10.46, 1.64, 2.14], [2.33, 5.05, 7.58], [2.71, 9.17, 3.94], [10.47, 2.66, 5.28], [10.49, 10.29, 6.89], [2.14, 2.89, 5.29], [5.91, 11.0, 6.42], [4.85, 8.52, 6.64], [4.81, 5.32, 9.34], [2.09, 8.16, 6.51], [8.33, 10.02, 4.38], [4.8, 1.85, 4.62], [10.77, 8.05, 4.62], [8.03, 1.61, 4.44], [6.85, 3.87, 5.09], [3.69, 6.05, 0.66], [2.4, 0.85, 2.9], [8.51, 4.15, 8.57], [4.94, 10.0, 9.14], [0.37, 9.25, 1.51], [6.34, 5.86, 7.26], [5.63, 7.62, 4.26], [4.51, 1.58, 0.38], [3.17, 6.68, 3.2], [2.6, 3.47, 10.63], [8.86, 6.12, 10.62], [6.9, 1.89, 9.23], [6.4, 7.52, 9.74], [6.4, 5.35, 2.93], [10.73, 5.69, 7.35], [6.71, 7.56, 1.27], [0.87, 6.6, 1.77], [7.97, 9.56, 8.43], [11.0, 10.94, 4.23], [1.41, 3.62, 2.41], [4.02, 3.73, 2.21], [6.91, 2.17, 2.17], [6.63, 4.27, 0.17], [4.97, 2.84, 7.28]]}}, "density": {"method": "The volume that VASP's r²SCAN+rVV10 gave after the learned potential's quench.", "known_error": "It was 4% from the measured density (root mean square) in 45 oxide glasses and dense films.", "g_per_cm3": 6.77}, "thermal_conductivity": {"method": "Calculated by the harmonic theory of Allen and Feldman, in r²SCAN+rVV10 without spin, by our plane-wave PAW DFT code. That relaxed the cell's atoms again at its volume, to 0.003 eV/Å, and found its force constants by perturbation theory, at 500 eV and Γ. They were interpolated to 4×4×4 wavevectors, with the long-ranged forces of the Born charges. A mode's diffusivity sums its couplings to the others by the heat flux, and we gave that sum's delta function a Gaussian's standard deviation of 0.98 meV, which is four spacings of the lower half of the modes. The modes have Bose–Einstein statistics, and the structure is frozen at every temperature. Anharmonicity, the long free paths of sound waves, any electrons' heat and a film's interfaces are left out.", "known_error": "It usually reads low, and it failed its check on films. For about 55 bulk oxide glasses at room temperature, it gave a median 0.8 of the measured value, and 0.65 to 1.1 for eight in ten. About a quarter of those were measured as diffusivities, which we multiplied by our own heat capacities. For 19 oxide and nitride films the median was 0.8 too, but that range was 0.5 to 1.6, and it predicted the changes between one laboratory's films no better than assuming none. In–Zn and In–Ga–Zn oxides read 0.45 to 0.75, and no oxide of Hf or Zr could be checked. Other temperatures are nearly unchecked, and the cold values can be much lower still, as Si₃N₄'s was at 100 K.", "cautions": ["Some of these results are doubtful; see the notes after them."], "at_300_k_w_per_m_k": 0.814, "along_x_y_and_z_at_300_k_w_per_m_k": [0.837, 0.778, 0.826], "by_temperature_w_per_m_k": {"100 K": 0.452, "150 K": 0.597, "200 K": 0.698, "250 K": 0.767, "300 K": 0.814, "400 K": 0.869, "500 K": 0.899, "600 K": 0.917}, "notes_on_the_results": {"cautions": ["In this cell, the Bragg reflections are near or over our limit for a glass, so there may be some crystalline order."]}}, "dielectric_response": {"method": "Perturbation theory in r²SCAN+rVV10 by our DFT code, on a shifted 2×2×2 mesh, with the ions' part from the harmonic modes at Γ. One soft mode can dominate that part in a cell.", "known_error": "These weren't themselves checked against measurements. In 356 oxide cells both constants were a median 2% above those of a method in VASP, whose static constant erred by about 25% against measured oxides. That one was 1.6 to 1.8 times too high for five of nine films with much La or Zr, and only 0.4 to 0.6 of the four highest measured constants, those of Nb₂O₅, SrTa₂O₆, LaLuO₃ and a bismuth borate.", "electronic_dielectric_constant": 4.51, "static_dielectric_constant": 16.8, "mean_born_charges_e": {"Ge": 3.63, "In": 3.26, "O": -2.15}}, "notes_on_the_results": {"remarks": ["3 of the 6 melts showed Bragg peaks at first, and ended amorphous only when cooled again, faster.", "1 of the 6 melts ended with crystallites or stacked layers, and is left out."]}, "run_times": ["r²SCAN+rVV10 relaxation, perturbation theory with a field and Allen–Feldman sums in our DFT code (101 atoms): 699 s on 16 vCPUs (AMD EPYC)."]}